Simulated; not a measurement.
{"formula": "C17H11NdO11", "space_group": "P-1", "property": "electric field gradients and quadrupole couplings", "method": {"name": "r²SCAN+rVV10", "program": "our DFT code", "known_error": "In our tests on 74 crystals, 83 quadrupole couplings of various elements lay typically 10% from the measured ones, and within 25% four times in five, though small ones can be far off."}, "notes": ["The gradients are for atoms at rest. Vzz is the tensor's principal value of largest size. A coupling is the size of eQVzz/h, for the isotope's tabulated quadrupole moment Q (Stone, IAEA, INDC(NDS)-0833, 2021). A site's number counts its element's sites in the structure's order.", "Our tests had no ²H. Where water or a CH₃, NH₃ or NH₄ group turns, a measured coupling is an average, and can be far smaller.", "Any hyperfine field from the 4f moments of Nd is left out.", "The remaining notes are on the crystal's structure and ground state.", "Nd is calculated as trivalent, with its 4f electrons held in the core, so their moment and levels are left out. Its PAW file is pslibrary's, regenerated with an added f projector that was set by agreement with VASP.", "The gap in r²SCAN+rVV10 is usually too narrow, but the 4f levels that are left out, above all Pr's and Tb's, can really lie inside a wide gap, and make the real one narrower still."], "caution": "Some of these results are doubtful; see the notes after them.", "values": {"sites": {"Nd": {"Vzz_1e21_V_per_m2": null}, "H1": {"Vzz_1e21_V_per_m2": 2.75, "asymmetry": 0.13, "isotope": "2H", "quadrupole_coupling_size_MHz": 0.19, "highest_NQR_line_MHz": 0.149}, "H2": {"Vzz_1e21_V_per_m2": 2.9, "asymmetry": 0.06, "isotope": "2H", "quadrupole_coupling_size_MHz": 0.2, "highest_NQR_line_MHz": 0.153}, "H3": {"Vzz_1e21_V_per_m2": 2.7, "asymmetry": 0.05, "isotope": "2H", "quadrupole_coupling_size_MHz": 0.187, "highest_NQR_line_MHz": 0.142}, "H4": {"Vzz_1e21_V_per_m2": 2.81, "asymmetry": 0.07, "isotope": "2H", "quadrupole_coupling_size_MHz": 0.194, "highest_NQR_line_MHz": 0.149}, "H5": {"Vzz_1e21_V_per_m2": 2.96, "asymmetry": 0.14, "isotope": "2H", "quadrupole_coupling_size_MHz": 0.205, "highest_NQR_line_MHz": 0.161}, "H6": {"Vzz_1e21_V_per_m2": 2.6, "asymmetry": 0.05, "isotope": "2H", "quadrupole_coupling_size_MHz": 0.18, "highest_NQR_line_MHz": 0.137}, "H7": {"Vzz_1e21_V_per_m2": 2.88, "asymmetry": 0.07, "isotope": "2H", "quadrupole_coupling_size_MHz": 0.199, "highest_NQR_line_MHz": 0.153}, "H8": {"Vzz_1e21_V_per_m2": 3.28, "asymmetry": 0.12, "isotope": "2H", "quadrupole_coupling_size_MHz": 0.227, "highest_NQR_line_MHz": 0.177}, "H9": {"Vzz_1e21_V_per_m2": 2.84, "asymmetry": 0.05, "isotope": "2H", "quadrupole_coupling_size_MHz": 0.197, "highest_NQR_line_MHz": 0.15}, "H10": {"Vzz_1e21_V_per_m2": 2.89, "asymmetry": 0.06, "isotope": "2H", "quadrupole_coupling_size_MHz": 0.2, "highest_NQR_line_MHz": 0.153}, "H11": {"Vzz_1e21_V_per_m2": 2.88, "asymmetry": 0.07, "isotope": "2H", "quadrupole_coupling_size_MHz": 0.199, "highest_NQR_line_MHz": 0.153}, "C1": {"Vzz_1e21_V_per_m2": 3.7, "asymmetry": 0.85}, "C2": {"Vzz_1e21_V_per_m2": 3.84, "asymmetry": 0.45}, "C3": {"Vzz_1e21_V_per_m2": 2.48, "asymmetry": 0.15}, "C4": {"Vzz_1e21_V_per_m2": 2.24, "asymmetry": 0.54}, "C5": {"Vzz_1e21_V_per_m2": -4.67, "asymmetry": 0.71}, "C6": {"Vzz_1e21_V_per_m2": 1.99, "asymmetry": 0.77}, "C7": {"Vzz_1e21_V_per_m2": 2.5, "asymmetry": 0.16}, "C8": {"Vzz_1e21_V_per_m2": -3.53, "asymmetry": 0.29}, "C9": {"Vzz_1e21_V_per_m2": 3.85, "asymmetry": 0.34}, "C10": {"Vzz_1e21_V_per_m2": 3.92, "asymmetry": 0.37}, "C11": {"Vzz_1e21_V_per_m2": 3.19, "asymmetry": 0.12}, "C12": {"Vzz_1e21_V_per_m2": 3.04, "asymmetry": 0.13}, "C13": {"Vzz_1e21_V_per_m2": -3.44, "asymmetry": 0.35}, "C14": {"Vzz_1e21_V_per_m2": 2.51, "asymmetry": 0.2}, "C15": {"Vzz_1e21_V_per_m2": 2.72, "asymmetry": 0.12}, "C16": {"Vzz_1e21_V_per_m2": 2.26, "asymmetry": 0.5}, "C17": {"Vzz_1e21_V_per_m2": 2.67, "asymmetry": 0.29}, "O1": {"Vzz_1e21_V_per_m2": 12.6, "asymmetry": 0.29, "Vzz_axis": "at 46° to the line to its nearest atom, an H", "isotope": "17O", "quadrupole_coupling_size_MHz": 7.79, "highest_NQR_line_MHz": 2.3}, "O2": {"Vzz_1e21_V_per_m2": -14.6, "asymmetry": 0.27, "Vzz_axis": "at 88° to its shortest bond (to C)", "isotope": "17O", "quadrupole_coupling_size_MHz": 9.07, "highest_NQR_line_MHz": 2.68}, "O3": {"Vzz_1e21_V_per_m2": -10.4, "asymmetry": 0.99, "isotope": "17O", "quadrupole_coupling_size_MHz": 6.42, "highest_NQR_line_MHz": 1.7}, "O4": {"Vzz_1e21_V_per_m2": -10.9, "asymmetry": 0.65, "Vzz_axis": "at 89° to its shortest bond (to C)", "isotope": "17O", "quadrupole_coupling_size_MHz": 6.73, "highest_NQR_line_MHz": 1.89}, "O5": {"Vzz_1e21_V_per_m2": -11.2, "asymmetry": 0.74, "Vzz_axis": "at 88° to its shortest bond (to C)", "isotope": "17O", "quadrupole_coupling_size_MHz": 6.94, "highest_NQR_line_MHz": 1.92}, "O6": {"Vzz_1e21_V_per_m2": 17.1, "asymmetry": 0.67, "Vzz_axis": "at 30° to its shortest bond (to C)", "isotope": "17O", "quadrupole_coupling_size_MHz": 10.6, "highest_NQR_line_MHz": 2.96}, "O7": {"Vzz_1e21_V_per_m2": -13.9, "asymmetry": 0.53, "Vzz_axis": "at 89° to its shortest bond (to C)", "isotope": "17O", "quadrupole_coupling_size_MHz": 8.62, "highest_NQR_line_MHz": 2.46}, "O8": {"Vzz_1e21_V_per_m2": -12.8, "asymmetry": 0.78, "Vzz_axis": "at 90° to the line to its nearest atom, an H", "isotope": "17O", "quadrupole_coupling_size_MHz": 7.94, "highest_NQR_line_MHz": 2.18}, "O9": {"Vzz_1e21_V_per_m2": -13.5, "asymmetry": 0.52, "Vzz_axis": "at 88° to its shortest bond (to C)", "isotope": "17O", "quadrupole_coupling_size_MHz": 8.35, "highest_NQR_line_MHz": 2.39}, "O10": {"Vzz_1e21_V_per_m2": -10.8, "asymmetry": 0.73, "Vzz_axis": "at 88° to its shortest bond (to C)", "isotope": "17O", "quadrupole_coupling_size_MHz": 6.7, "highest_NQR_line_MHz": 1.85}, "O11": {"Vzz_1e21_V_per_m2": 17.5, "asymmetry": 0.75, "Vzz_axis": "at 30° to its shortest bond (to C)", "isotope": "17O", "quadrupole_coupling_size_MHz": 10.8, "highest_NQR_line_MHz": 2.98}}}, "structure": {"cell": {"a": 8.808, "b": 8.715, "c": 12.559, "alpha": 81.83, "beta": 69.72, "gamma": 60.02}, "sites": [["Nd", "2i", 0.0831, 0.27, 0.0862], ["H", "2i", 0.0553, 0.0432, 0.348], ["H", "2i", 0.0635, 0.5384, 0.2709], ["H", "2i", 0.1367, 0.501, 0.6033], ["H", "2i", 0.16, 0.2323, 0.5621], ["H", "2i", 0.2133, 0.9043, -0.0088], ["H", "2i", 0.2695, 0.6032, 0.5169], ["H", "2i", 0.3407, 0.8744, 0.3854], ["H", "2i", 0.3892, 0.9344, 0.9462], ["H", "2i", 0.3809, 0.8289, 0.7889], ["H", "2i", 0.4537, 0.684, 0.0352], ["H", "2i", 0.4922, 0.4958, 0.6392], ["C", "2i", 0.1101, 0.9758, 0.7038], ["C", "2i", 0.153, 0.6455, 0.0606], ["C", "2i", 0.183, 0.5569, 0.2506], ["C", "2i", 0.2482, 0.6144, 0.1444], ["C", "2i", 0.2465, 0.4893, 0.525], ["C", "2i", 0.2583, 0.024, 0.6767], ["C", "2i", 0.2644, 0.1591, 0.6035], ["C", "2i", 0.2696, 0.5261, 0.3312], ["C", "2i", 0.3313, 0.3924, 0.8381], ["C", "2i", 0.3241, 0.1323, 0.2319], ["C", "2i", 0.3912, 0.93, 0.7307], ["C", "2i", 0.4001, 0.6411, 0.1178], ["C", "2i", 0.4059, 0.1987, 0.5865], ["C", "2i", 0.4294, 0.54, 0.3029], ["C", "2i", 0.4523, 0.9046, 0.3673], ["C", "2i", 0.4616, 0.0367, 0.2934], ["C", "2i", 0.492, 0.6001, 0.1965], ["O", "2i", 0.0316, 0.0065, 0.6247], ["O", "2i", 0.0674, 0.9086, 0.7939], ["O", "2i", 0.0728, 0.5563, 0.0656], ["O", "2i", 0.1474, 0.7596, 0.9862], ["O", "2i", 0.1578, 0.1638, 0.2775], ["O", "2i", 0.1888, 0.4811, 0.4357], ["O", "2i", 0.2087, 0.5073, 0.796], ["O", "2i", 0.2582, 0.9874, -0.0067], ["O", "2i", 0.3148, 0.2799, 0.9085], ["O", "2i", 0.3764, 0.1802, 0.1319], ["O", "2i", 0.416, 0.3385, 0.5252]], "relaxed_in": "r²SCAN+rVV10", "starting_structure": "a measured one from the Crystallography Open Database"}, "ground_state": {"method": "r²SCAN+rVV10", "program": "our DFT code", "energy_above_hull_meV_per_atom": 184, "magnetic_order_without_4f_moments": "none"}, "notes_on_the_results": {"notes": ["In 10²¹ V/m², Vzz comes out as +10.6 (asymmetry 0.92) at Nd. That isn't given as a value, since the 4f electrons are frozen as a round shell, which leaves out their own gradient.", "By Löwdin's projections, O11's p orbital along the axis of Vzz holds 1.25 electrons, and the two across it 1.73 each on average; O2's p orbital along the axis of Vzz holds 1.82 electrons, and the two across it 1.48 each on average; O6's p orbital along the axis of Vzz holds 1.25 electrons, and the two across it 1.73 each on average. These counts move charge from anions to cations, so they compare only between sites with like neighbours, and to about 0.03 electron. In our tests such counts followed large changes of a gradient, but not always those of about 10%.", "Where the asymmetry is near 1, Vzz's sign and axis say little."]}, "run_times": {"this_property": ["Our DFT code, r²SCAN+rVV10 single point with electric field gradients (80 atoms, 75 k-points): 84 s on 16 vCPUs (AMD EPYC).", "Our DFT code, r²SCAN+rVV10 single point (80 atoms, 75 k-points): 1.9 min on 16 vCPUs (AMD EPYC).", "Together these used 52 vCPU-minutes."]}}